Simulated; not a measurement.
{"material": "amorphous Ta₂Zr₂O₉ on Ge₇Sn", "family": "amorphous insulators on silicon, germanium and other cubic channels", "design": {"channel": "Ge7Sn", "host": "Ta", "guest": "Zr", "share": 0.5, "nitrogen": 0}, "what": "one periodic stack of amorphous Ta₂Zr₂O₉ and Ge₇Sn(001), with two interfaces", "formula": "Sn12Ta20Zr20Ge76O106", "method": "A stack is periodic, with two abrupt interfaces on Ge₇Sn(001), and has no native oxide, interlayer, hydrogen or fixed charge. The insulator has just enough extra anions to take the electrons of the faces' cut bonds. The channel is an unstrained, ordered cell of eight atoms, and not a random alloy. The insulator was melted and quenched between the faces by the learned potential PET-MAD, with every mass set to 25 u, under restraints that keep the channel whole, its back bonds free of anions, the anions apart and the film unpolarised. Then r²SCAN relaxed it for up to about eight steps at one k-point, with the channel's inner planes held, and lined up the two sides by the potentials at their atoms. The insulator's edges are medians over 6 cells of the glass alone, which PET-MAD quenched and r²SCAN relaxed. They are from PBE0 with 1/ε∞ of exact exchange, in one snapshot of PET-MAD's zero-point and 300 K vibrations. The channel's edges are HSE06's at r²SCAN's lattice, with the valence edge raised as spin–orbit coupling raises r²SCAN's. The code is our DFT code, but for the channel's lattice and spin–orbit shift and the glass's ε∞, which are VASP's.", "check_against_measurements": {"summary": "This method failed its check, against internal photoemission from one group on 12 channels and photoemission from seven groups on silicon. Between channels, a change in the insulator's conduction edge over the channel's valence edge was 0.68 eV off (root mean square), where 0.5 was allowed and predicting no change gives 0.70. A change of insulator was 0.69 eV off for electrons, against 0.64, and 0.87 for holes, against 0.92. Without silica, both were about twice as far off as predicting no change. Against internal photoemission, the conduction edges of insulators other than silica lay 0.5 eV too low on silicon, on average, and 0.5 eV too high on germanium. Barriers for holes were 0.7 eV too high on average, and Al₂O₃'s and HfO₂'s on silicon 0.9 to 2.3 eV too high. Nine of the alloy channels weren't compared, SiGe among them. The channel's gap, which the barrier for electrons subtracts, is unchecked, as are the density, the permittivity and the bonds.", "properties": {}}, "caveats": ["The potential feels no long-range field, and it sets where the ions near the interface end up, and so the interface's dipole. Melting eight pairs again in r²SCAN moved their mean barriers by up to 0.7 eV, and the standard errors leave that out.", "A stack has a gap if r²SCAN gives it over 0.3 eV at its one k-point. The others are averaged in, and the mean is unsound if they are the majority.", "By our own rule, a cell is partly crystallised if its cations' strongest Bragg peak is over half a perfect crystal's. Glassy ones have 0.15 to 0.4 of it, and some lie between.", "The hybrid's gaps of these glasses can miss those of real films by about 2 eV either way. Silica's is 9.9 eV against a measured 8.9 (Afanas'ev and Stesmans, 2000)."], "caution": "Some of these results are doubtful; see the notes after them.", "this_stack": {"electron_barrier_ev": 1.797, "hole_barrier_ev": 3.735, "r2scan_gap_at_one_k_point_ev": 0.565}, "mean_of_all_stacks": {"electron_barrier_ev": 2.338, "hole_barrier_ev": 3.195, "percent_with_a_gap": 90.0}, "partly_crystallised": false, "strongest_bragg_peak_of_the_cations": 0.212, "mean_atom_of_the_channel_faces": {"bonds_to_insulator_anions": 2.062, "bonds_to_insulator_cations": 0.0, "bonds_along_the_face": 0.0, "share_with_under_four_bonds": 0.0}, "largest_force_left_ev_angstrom": 0.377, "quench_ps": 13.8, "structure_from_learned_potential": {"lattice_angstrom": [[11.592, 0.0, 0.0], [0.0, 11.592, 0.0], [0.0, 0.0, 32.656]], "sites_fractional": [["Ge", 0.0353, 0.0142, 0.4464], ["Ge", 0.2263, 0.2362, 0.451], ["Ge", 0.036, 0.553, 0.4593], ["Ge", 0.2333, 0.759, 0.4409], ["Ge", 0.5493, 0.0246, 0.4509], ["Ge", 0.7508, 0.2405, 0.4435], ["Ge", 0.5196, 0.5087, 0.4532], ["Ge", 0.7057, 0.7338, 0.4522], ["Ge", 0.1197, 0.3849, 0.4082], ["Sn", 0.3826, 0.1251, 0.407], ["Ge", 0.1233, 0.8814, 0.3948], ["Sn", 0.3799, 0.6229, 0.404], ["Ge", 0.6314, 0.3813, 0.404], ["Sn", 0.8833, 0.1179, 0.3987], ["Ge", 0.6225, 0.8745, 0.4012], ["Sn", 0.873, 0.6346, 0.4085], ["Ge", 0.0082, 0.2609, 0.357], ["Ge", 0.2545, 0.0025, 0.3555], ["Ge", 0.9986, 0.7532, 0.3556], ["Ge", 0.2457, 0.495, 0.3582], ["Ge", 0.5061, 0.257, 0.3583], ["Ge", 0.7469, 0.9907, 0.355], ["Ge", 0.5016, 0.7543, 0.3558], ["Ge", 0.7522, 0.5012, 0.358], ["Ge", 0.125, 0.125, 0.3121], ["Ge", 0.375, 0.375, 0.3121], ["Ge", 0.125, 0.625, 0.3121], ["Ge", 0.375, 0.875, 0.3121], ["Ge", 0.625, 0.125, 0.3121], ["Ge", 0.875, 0.375, 0.3121], ["Ge", 0.625, 0.625, 0.3121], ["Ge", 0.875, 0.875, 0.3121], ["Ge", 0.0041, 0.9959, 0.2692], ["Ge", 0.2459, 0.2541, 0.2692], ["Ge", 0.0041, 0.4959, 0.2692], ["Ge", 0.2459, 0.7541, 0.2692], ["Ge", 0.5041, 0.9959, 0.2692], ["Ge", 0.7459, 0.2541, 0.2692], ["Ge", 0.5041, 0.4959, 0.2692], ["Ge", 0.7459, 0.7541, 0.2692], ["Ge", 0.125, 0.375, 0.2233], ["Sn", 0.375, 0.125, 0.2233], ["Ge", 0.125, 0.875, 0.2233], ["Sn", 0.375, 0.625, 0.2233], ["Ge", 0.625, 0.375, 0.2233], ["Sn", 0.875, 0.125, 0.2233], ["Ge", 0.625, 0.875, 0.2233], ["Sn", 0.875, 0.625, 0.2233], ["Ge", 0.0041, 0.2541, 0.1775], ["Ge", 0.2459, 0.9959, 0.1775], ["Ge", 0.0041, 0.7541, 0.1775], ["Ge", 0.2459, 0.4959, 0.1775], ["Ge", 0.5041, 0.2541, 0.1775], ["Ge", 0.7459, 0.9959, 0.1775], ["Ge", 0.5041, 0.7541, 0.1775], ["Ge", 0.7459, 0.4959, 0.1775], ["Ge", 0.125, 0.125, 0.1346], ["Ge", 0.375, 0.375, 0.1346], ["Ge", 0.125, 0.625, 0.1346], ["Ge", 0.375, 0.875, 0.1346], ["Ge", 0.625, 0.125, 0.1346], ["Ge", 0.875, 0.375, 0.1346], ["Ge", 0.625, 0.625, 0.1346], ["Ge", 0.875, 0.875, 0.1346], ["Ge", 0.0016, 0.9988, 0.0932], ["Ge", 0.2584, 0.2437, 0.091], ["Ge", 0.0063, 0.4941, 0.0909], ["Ge", 0.2458, 0.7566, 0.0902], ["Ge", 0.5086, 0.9928, 0.089], ["Ge", 0.7437, 0.2567, 0.0891], ["Ge", 0.5026, 0.4987, 0.0919], ["Ge", 0.7484, 0.7495, 0.0918], ["Ge", 0.1363, 0.3719, 0.05], ["Sn", 0.3738, 0.1093, 0.0379], ["Ge", 0.1177, 0.8785, 0.0469], ["Sn", 0.3949, 0.6454, 0.0451], ["Ge", 0.6118, 0.374, 0.044], ["Sn", 0.8809, 0.1278, 0.0454], ["Ge", 0.6241, 0.8584, 0.0445], ["Sn", 0.8653, 0.6118, 0.0448], ["Ge", 0.0488, 0.2284, 0.0046], ["Ge", 0.2055, 0.0026, 0.9901], ["Ge", 0.9681, 0.7755, 0.0045], ["Ge", 0.2781, 0.4804, 0.0098], ["Ge", 0.4769, 0.2773, 0.9913], ["Ge", 0.7577, 0.9787, 0.0039], ["Ge", 0.533, 0.7285, 0.9825], ["Ge", 0.7145, 0.5074, 0.9974], ["O", 0.7808, 0.8265, 0.8395], ["O", 0.0031, 0.9794, 0.8121], ["O", 0.7738, 0.0587, 0.5434], ["O", 0.0997, 0.2004, 0.6468], ["O", 0.4566, 0.4364, 0.5784], ["O", 0.2554, 0.5266, 0.539], ["Ta", 0.0194, 0.405, 0.7107], ["Ta", 0.7981, 0.4008, 0.6467], ["Zr", 0.6993, 0.1108, 0.6523], ["O", 0.8662, 0.8843, 0.9789], ["O", 0.7277, 0.4174, 0.7974], ["O", 0.5212, 0.8378, 0.659], ["O", 0.5493, 0.962, 0.4989], ["Zr", 0.8536, 0.8922, 0.708], ["O", 0.0242, 0.5472, 0.7393], ["O", 0.3696, 0.4996, 0.8987], ["O", 0.149, 0.3526, 0.7382], ["Ta", 0.3832, 0.1164, 0.8544], ["O", 0.2849, 0.7582, 0.8872], ["Ta", 0.7865, 0.5042, 0.8524], ["O", 0.0492, 0.3738, 0.8927], ["O", 0.2486, 0.8744, 0.7777], ["Ta", 0.847, 0.9807, 0.8326], ["O", 0.5872, 0.6049, 0.6817], ["O", 0.3736, 0.3877, 0.9814], ["Zr", 0.7667, 0.3196, 0.7415], ["O", 0.7529, 0.9561, 0.6655], ["O", 0.0076, 0.8069, 0.7419], ["O", 0.3777, 0.5222, 0.6762], ["O", 0.4679, 0.2961, 0.6937], ["O", 0.8054, 0.5453, 0.6186], ["O", 0.3885, 0.8692, 0.8369], ["O", 0.7627, 0.2251, 0.9019], ["O", 0.1316, 0.6069, 0.8929], ["O", 0.5565, 0.227, 0.8582], ["O", 0.2081, 0.5507, 0.9676], ["Ta", 0.7088, 0.7845, 0.7893], ["O", 0.4248, 0.8193, 0.73], ["Ta", 0.437, 0.0776, 0.5774], ["O", 0.7033, 0.0601, 0.8542], ["O", 0.0043, 0.5446, 0.512], ["O", 0.834, 0.4517, 0.7059], ["Zr", 0.1147, 0.6108, 0.5538], ["O", 0.1615, 0.4637, 0.8217], ["Ta", 0.9902, 0.8989, 0.9263], ["O", 0.3831, 0.0323, 0.7344], ["O", 0.1963, 0.6907, 0.7076], ["O", 0.2342, 0.3234, 0.5819], ["O", 0.6181, 0.4124, 0.6394], ["O", 0.5977, 0.4378, 0.7361], ["O", 0.8448, 0.744, 0.6703], ["Ta", 0.0068, 0.0686, 0.6506], ["O", 0.2745, 0.862, 0.4782], ["O", 0.5264, 0.2645, 0.9373], ["O", 0.7771, 0.3025, 0.6023], ["O", 0.6899, 0.8144, 0.7251], ["O", 0.0836, 0.9951, 0.6023], ["Zr", 0.4198, 0.9702, 0.6762], ["O", 0.9947, 0.7227, 0.6006], ["O", 0.8049, 0.9222, 0.7735], ["Ta", 0.5196, 0.4439, 0.6832], ["Ta", 0.5929, 0.5208, 0.7885], ["O", 0.1842, 0.1577, 0.9941], ["O", 0.938, 0.2816, 0.743], ["Ta", 0.4157, 0.9163, 0.7816], ["O", 0.8534, 0.3513, 0.8518], ["O", 0.6246, 0.6089, 0.9697], ["Ta", 0.2321, 0.5889, 0.6677], ["O", 0.7363, 0.2617, 0.6844], ["O", 0.2519, 0.0294, 0.8574], ["Zr", 0.8268, 0.2211, 0.5423], ["Zr", 0.5846, 0.3193, 0.5805], ["O", 0.9314, 0.5604, 0.8209], ["Zr", 0.013, 0.1104, 0.7681], ["Ta", 0.8409, 0.7058, 0.6167], ["Zr", 0.2281, 0.3234, 0.7934], ["O", 0.3028, 0.9459, 0.9529], ["O", 0.6863, 0.6233, 0.8246], ["O", 0.5726, 0.8782, 0.7912], ["Ta", 0.0528, 0.5028, 0.8615], ["O", 0.8522, 0.1399, 0.8044], ["O", 0.1422, 0.6644, 0.4705], ["Zr", 0.68, 0.9179, 0.5397], ["O", 0.0251, 0.8962, 0.6693], ["Ta", 0.9895, 0.6691, 0.7747], ["Zr", 0.1314, 0.84, 0.62], ["Zr", 0.2003, 0.8503, 0.8395], ["Zr", 0.4866, 0.3778, 0.8807], ["O", 0.0255, 0.941, 0.4935], ["Zr", 0.6302, 0.1216, 0.9135], ["O", 0.4467, 0.2292, 0.5518], ["O", 0.2535, 0.8896, 0.6658], ["O", 0.0207, 0.7532, 0.9538], ["O", 0.98, 0.2564, 0.9583], ["O", 0.3381, 0.2728, 0.857], ["O", 0.1632, 0.7988, 0.5572], ["O", 0.2158, 0.6679, 0.6193], ["O", 0.3056, 0.0292, 0.5486], ["O", 0.7415, 0.8129, 0.4956], ["O", 0.4512, 0.4419, 0.4947], ["O", 0.6819, 0.3116, 0.5332], ["O", 0.4697, 0.0391, 0.897], ["O", 0.3918, 0.7033, 0.9502], ["O", 0.5598, 0.0793, 0.6911], ["O", 0.65, 0.445, 0.8783], ["Ta", 0.3457, 0.3897, 0.5385], ["O", 0.0764, 0.9993, 0.9565], ["O", 0.8296, 0.6873, 0.7664], ["O", 0.0633, 0.4852, 0.5912], ["O", 0.5877, 0.1591, 0.608], ["O", 0.6155, 0.6194, 0.4715], ["O", 0.48, 0.4652, 0.8216], ["O", 0.9245, 0.0619, 0.7075], ["O", 0.0815, 0.8596, 0.8835], ["O", 0.6863, 0.0499, 0.963], ["O", 0.9932, 0.2593, 0.5652], ["O", 0.4464, 0.0769, 0.803], ["O", 0.3783, 0.2849, 0.7695], ["Zr", 0.8854, 0.344, 0.9206], ["O", 0.7867, 0.42, 0.9622], ["O", 0.749, 0.7996, 0.585], ["Ta", 0.0867, 0.3273, 0.6033], ["O", 0.8863, 0.9778, 0.8906], ["O", 0.5662, 0.6642, 0.7631], ["Zr", 0.4872, 0.1812, 0.7421], ["O", 0.9578, 0.3605, 0.6528], ["O", 0.8858, 0.5299, 0.8963], ["O", 0.1014, 0.7194, 0.8125], ["O", 0.5398, 0.9544, 0.5768], ["O", 0.6447, 0.1418, 0.4612], ["O", 0.1257, 0.1954, 0.8014], ["Zr", 0.4039, 0.8703, 0.9143], ["Ta", 0.2789, 0.6135, 0.9206], ["O", 0.8741, 0.1105, 0.626], ["O", 0.6452, 0.2153, 0.77], ["O", 0.3749, 0.0716, 0.6297], ["O", 0.1315, 0.0375, 0.7319], ["Ta", 0.5582, 0.7478, 0.7043], ["O", 0.5524, 0.8373, 0.9436], ["O", 0.8533, 0.2598, 0.4834], ["Zr", 0.1829, 0.936, 0.5209], ["Zr", 0.1632, 0.876, 0.7209], ["Zr", 0.7267, 0.2293, 0.8351], ["O", 0.2628, 0.2988, 0.4976], ["O", 0.1475, 0.1081, 0.4673], ["O", 0.1325, 0.4648, 0.6692]]}, "structure_after_r2scan": {"lattice_angstrom": [[11.592, 0.0, 0.0], [0.0, 11.592, 0.0], [0.0, 0.0, 32.656]], "sites_fractional": [["Ge", 0.0302, 0.0131, 0.4418], ["Ge", 0.2234, 0.2363, 0.4497], ["Ge", 0.0333, 0.5488, 0.4546], ["Ge", 0.2309, 0.7533, 0.4372], ["Ge", 0.5445, 0.0212, 0.4479], ["Ge", 0.745, 0.235, 0.4433], ["Ge", 0.5195, 0.5146, 0.4522], ["Ge", 0.7058, 0.7387, 0.4503], ["Ge", 0.1206, 0.3822, 0.4069], ["Sn", 0.3814, 0.1289, 0.4068], ["Ge", 0.1224, 0.8798, 0.3928], ["Sn", 0.3798, 0.6209, 0.4023], ["Ge", 0.63, 0.3817, 0.4056], ["Sn", 0.8787, 0.1225, 0.397], ["Ge", 0.6212, 0.8742, 0.3998], ["Sn", 0.8714, 0.6363, 0.4077], ["Ge", 0.0076, 0.2614, 0.3554], ["Ge", 0.2555, 0.003, 0.3548], ["Ge", 0.9972, 0.7525, 0.354], ["Ge", 0.245, 0.4932, 0.3568], ["Ge", 0.5071, 0.258, 0.3577], ["Ge", 0.7464, 0.9896, 0.354], ["Ge", 0.5011, 0.7546, 0.3546], ["Ge", 0.7509, 0.4994, 0.3578], ["Ge", 0.125, 0.125, 0.3121], ["Ge", 0.375, 0.375, 0.3121], ["Ge", 0.125, 0.625, 0.3121], ["Ge", 0.375, 0.875, 0.3121], ["Ge", 0.625, 0.125, 0.3121], ["Ge", 0.875, 0.375, 0.3121], ["Ge", 0.625, 0.625, 0.3121], ["Ge", 0.875, 0.875, 0.3121], ["Ge", 0.0041, 0.9959, 0.2692], ["Ge", 0.2459, 0.2541, 0.2692], ["Ge", 0.0041, 0.4959, 0.2692], ["Ge", 0.2459, 0.7541, 0.2692], ["Ge", 0.5041, 0.9959, 0.2692], ["Ge", 0.7459, 0.2541, 0.2692], ["Ge", 0.5041, 0.4959, 0.2692], ["Ge", 0.7459, 0.7541, 0.2692], ["Ge", 0.125, 0.375, 0.2233], ["Sn", 0.375, 0.125, 0.2233], ["Ge", 0.125, 0.875, 0.2233], ["Sn", 0.375, 0.625, 0.2233], ["Ge", 0.625, 0.375, 0.2233], ["Sn", 0.875, 0.125, 0.2233], ["Ge", 0.625, 0.875, 0.2233], ["Sn", 0.875, 0.625, 0.2233], ["Ge", 0.0041, 0.2541, 0.1775], ["Ge", 0.2459, 0.9959, 0.1775], ["Ge", 0.0041, 0.7541, 0.1775], ["Ge", 0.2459, 0.4959, 0.1775], ["Ge", 0.5041, 0.2541, 0.1775], ["Ge", 0.7459, 0.9959, 0.1775], ["Ge", 0.5041, 0.7541, 0.1775], ["Ge", 0.7459, 0.4959, 0.1775], ["Ge", 0.125, 0.125, 0.1346], ["Ge", 0.375, 0.375, 0.1346], ["Ge", 0.125, 0.625, 0.1346], ["Ge", 0.375, 0.875, 0.1346], ["Ge", 0.625, 0.125, 0.1346], ["Ge", 0.875, 0.375, 0.1346], ["Ge", 0.625, 0.625, 0.1346], ["Ge", 0.875, 0.875, 0.1346], ["Ge", 0.9989, 0.9997, 0.0929], ["Ge", 0.2561, 0.2425, 0.0915], ["Ge", 0.0068, 0.4945, 0.0918], ["Ge", 0.2443, 0.7574, 0.089], ["Ge", 0.5062, 0.9943, 0.09], ["Ge", 0.7423, 0.2571, 0.0898], ["Ge", 0.4973, 0.5025, 0.0911], ["Ge", 0.7545, 0.7448, 0.0925], ["Ge", 0.1313, 0.3698, 0.0507], ["Sn", 0.3644, 0.1007, 0.0399], ["Ge", 0.1126, 0.8807, 0.0457], ["Sn", 0.3782, 0.6359, 0.0406], ["Ge", 0.6095, 0.3738, 0.0455], ["Sn", 0.876, 0.1279, 0.0445], ["Ge", 0.6339, 0.8647, 0.0488], ["Sn", 0.8693, 0.6067, 0.0428], ["Ge", 0.0331, 0.2389, 0.004], ["Ge", 0.1886, 0.0151, 0.9918], ["Ge", 0.9703, 0.7722, 0.0036], ["Ge", 0.2678, 0.4672, 0.0058], ["Ge", 0.4722, 0.2662, 0.9995], ["Ge", 0.7627, 0.9725, 0.0035], ["Ge", 0.5426, 0.7372, 0.9978], ["Ge", 0.7117, 0.5045, 0.9983], ["O", 0.7532, 0.8206, 0.8359], ["O", 0.9879, 0.9666, 0.8085], ["O", 0.7582, 0.064, 0.5506], ["O", 0.0843, 0.2393, 0.6606], ["O", 0.4417, 0.4412, 0.5779], ["O", 0.2444, 0.5382, 0.5369], ["Ta", 0.0425, 0.3742, 0.7037], ["Ta", 0.7782, 0.4065, 0.6444], ["Zr", 0.6978, 0.1155, 0.6436], ["O", 0.8638, 0.8729, 0.9788], ["O", 0.7132, 0.4397, 0.7813], ["O", 0.511, 0.8347, 0.6528], ["O", 0.5367, 0.9601, 0.4965], ["Zr", 0.8372, 0.887, 0.7013], ["O", 0.0048, 0.522, 0.7282], ["O", 0.3725, 0.5009, 0.8984], ["O", 0.1719, 0.3535, 0.7335], ["Ta", 0.3811, 0.1002, 0.8545], ["O", 0.2812, 0.7486, 0.8825], ["Ta", 0.772, 0.4954, 0.8394], ["O", 0.0216, 0.3619, 0.8846], ["O", 0.2228, 0.8935, 0.7702], ["Ta", 0.8293, 0.9686, 0.8301], ["O", 0.5761, 0.6003, 0.6763], ["O", 0.3708, 0.3725, 0.9833], ["Zr", 0.7654, 0.3126, 0.7378], ["O", 0.7427, 0.9579, 0.6586], ["O", 0.9911, 0.7975, 0.7345], ["O", 0.363, 0.5425, 0.6682], ["O", 0.441, 0.2958, 0.6849], ["O", 0.787, 0.5407, 0.6108], ["O", 0.3676, 0.828, 0.8206], ["O", 0.7464, 0.2216, 0.8987], ["O", 0.1165, 0.5959, 0.8872], ["O", 0.5332, 0.215, 0.8621], ["O", 0.1939, 0.5164, 0.9609], ["Ta", 0.6937, 0.778, 0.7838], ["O", 0.408, 0.8169, 0.7223], ["Ta", 0.4252, 0.0841, 0.5742], ["O", 0.691, 0.0503, 0.8516], ["O", 0.9951, 0.5453, 0.5072], ["O", 0.7768, 0.4498, 0.7007], ["Zr", 0.1028, 0.627, 0.5457], ["O", 0.1528, 0.445, 0.8181], ["Ta", 0.9886, 0.8911, 0.9234], ["O", 0.3799, 0.0376, 0.7286], ["O", 0.1741, 0.6849, 0.7068], ["O", 0.2187, 0.3388, 0.5806], ["O", 0.6006, 0.4099, 0.636], ["O", 0.5411, 0.4397, 0.7325], ["O", 0.8321, 0.7395, 0.6619], ["Ta", 0.0179, 0.082, 0.6603], ["O", 0.2815, 0.8553, 0.4738], ["O", 0.5281, 0.2297, 0.9497], ["O", 0.754, 0.2828, 0.6053], ["O", 0.6793, 0.8063, 0.7183], ["O", 0.0947, 0.0283, 0.6117], ["Zr", 0.411, 0.969, 0.6705], ["O", 0.9755, 0.7378, 0.5907], ["O", 0.7915, 0.9113, 0.77], ["Ta", 0.4926, 0.4457, 0.6766], ["Ta", 0.5658, 0.5203, 0.7828], ["O", 0.163, 0.1679, 0.9894], ["O", 0.9399, 0.2773, 0.736], ["Ta", 0.4011, 0.911, 0.7739], ["O", 0.8257, 0.34, 0.8382], ["O", 0.6299, 0.6225, 0.978], ["Ta", 0.2135, 0.5991, 0.6623], ["O", 0.7163, 0.2482, 0.6847], ["O", 0.2587, 0.0009, 0.856], ["Zr", 0.8187, 0.2255, 0.5431], ["Zr", 0.5707, 0.3229, 0.5774], ["O", 0.9247, 0.5445, 0.8117], ["Zr", 0.9924, 0.0944, 0.7666], ["Ta", 0.8256, 0.7022, 0.6085], ["Zr", 0.2289, 0.3046, 0.7916], ["O", 0.2822, 0.9573, 0.9537], ["O", 0.6657, 0.622, 0.8192], ["O", 0.5603, 0.8755, 0.7821], ["Ta", 0.0392, 0.492, 0.8546], ["O", 0.8382, 0.1296, 0.8008], ["O", 0.1374, 0.6636, 0.4687], ["Zr", 0.667, 0.922, 0.5372], ["O", 0.007, 0.8959, 0.6647], ["Ta", 0.9806, 0.653, 0.7635], ["Zr", 0.1133, 0.8568, 0.6136], ["Zr", 0.1914, 0.8316, 0.8331], ["Zr", 0.4559, 0.3816, 0.8657], ["O", 0.0226, 0.9379, 0.4888], ["Zr", 0.6156, 0.1144, 0.9173], ["O", 0.4327, 0.2377, 0.5481], ["O", 0.2389, 0.8824, 0.6615], ["O", 0.0229, 0.749, 0.9524], ["O", 0.9579, 0.2798, 0.9598], ["O", 0.3207, 0.2587, 0.851], ["O", 0.1517, 0.8202, 0.5527], ["O", 0.1903, 0.6836, 0.6159], ["O", 0.2961, 0.0407, 0.5427], ["O", 0.7393, 0.8237, 0.4932], ["O", 0.4435, 0.4524, 0.494], ["O", 0.6798, 0.3239, 0.5328], ["O", 0.4656, 0.0177, 0.8968], ["O", 0.3316, 0.7063, 0.9543], ["O", 0.55, 0.0766, 0.6824], ["O", 0.6254, 0.428, 0.8588], ["Ta", 0.3343, 0.4006, 0.5359], ["O", 0.0603, 0.9985, 0.9545], ["O", 0.8215, 0.6808, 0.7628], ["O", 0.0495, 0.5035, 0.5853], ["O", 0.5653, 0.1634, 0.6042], ["O", 0.6127, 0.6273, 0.4704], ["O", 0.4369, 0.4663, 0.8123], ["O", 0.9014, 0.0506, 0.7121], ["O", 0.0837, 0.8577, 0.8806], ["O", 0.6899, 0.0281, 0.9603], ["O", 0.9769, 0.2742, 0.5686], ["O", 0.4359, 0.0586, 0.8035], ["O", 0.3768, 0.265, 0.7667], ["Zr", 0.8627, 0.3443, 0.917], ["O", 0.7604, 0.4287, 0.9553], ["O", 0.7249, 0.7947, 0.5804], ["Ta", 0.0741, 0.3538, 0.6032], ["O", 0.8771, 0.9573, 0.8864], ["O", 0.5508, 0.6627, 0.7567], ["Zr", 0.4862, 0.1847, 0.7317], ["O", 0.9389, 0.3858, 0.6492], ["O", 0.8625, 0.5186, 0.886], ["O", 0.0897, 0.7041, 0.8028], ["O", 0.5244, 0.9587, 0.5738], ["O", 0.6427, 0.1337, 0.4618], ["O", 0.1204, 0.1798, 0.792], ["Zr", 0.3777, 0.8581, 0.9221], ["Ta", 0.2612, 0.6054, 0.9181], ["O", 0.8826, 0.1214, 0.6363], ["O", 0.6334, 0.2218, 0.7688], ["O", 0.3553, 0.0688, 0.6252], ["O", 0.1086, 0.0452, 0.7156], ["Ta", 0.5453, 0.743, 0.6977], ["O", 0.5184, 0.8269, 0.9546], ["O", 0.8469, 0.2487, 0.484], ["Zr", 0.1868, 0.9445, 0.5108], ["Zr", 0.1454, 0.8722, 0.7145], ["Zr", 0.7009, 0.214, 0.8325], ["O", 0.2506, 0.3076, 0.4958], ["O", 0.1474, 0.1033, 0.4647], ["O", 0.1346, 0.4604, 0.6591]]}, "definitions": "The barrier for holes is the channel's valence edge less the insulator's, and that for electrons is the insulator's conduction edge less the channel's. By our own rule, the glass's valence edge passes over one filled level for every 20 anions, which in oxides usually puts it 0.2 to 0.7 eV under the highest, and with nitrogen can put it further. Its conduction edge passes over up to as many empty levels that are spread over fewer than ten atoms.", "notes_on_the_results": {"caveats": ["The channel has next to no gap in this calculation, and any that the real one has would lower the barrier for electrons."]}, "run_times": ["r²SCAN and HSE06 on the channel's crystal in our DFT code (8 atoms): 55 s on 16 vCPUs (Intel Xeon).", "melt, quench and vibrations of the glass with PET-MAD, 6 runs (104 atoms): 978 to 2,252 s each on 4 vCPUs (AMD EPYC, Intel Xeon).", "r²SCAN relaxation of the glass in our DFT code, 6 runs (104 atoms): 138 to 628 s each on 16 vCPUs (AMD EPYC, Intel Xeon).", "levels of the glass in our DFT code, once with HSE06 and twice with dielectric-dependent PBE0, 6 runs (104 atoms): 210 to 450 s each on 16 vCPUs (AMD EPYC).", "melt and quench of the insulator on the channel with PET-MAD, 10 runs (234 atoms): 643 to 1,625 s each on 16 vCPUs (AMD EPYC, Intel Xeon).", "r²SCAN relaxation of the stack in our DFT code, 10 runs (234 atoms): 294 to 571 s each on 16 vCPUs (AMD EPYC, Intel Xeon)."]}